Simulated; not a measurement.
{"formula": "Hf5N4", "space_group": "I4/m", "property": "optical response and colour of a metal", "method": {"name": "r²SCAN", "program": "dft", "known_error": "In our tests on 21 metals, its reflectance near 633 nm missed the measured one by 4 percentage points in the median, but by 19 to 28 in copper, TiN and AuAl₂, and in an earlier test by 38 in VN."}, "notes": ["The spectrum is that of independent particles, without local fields or spin–orbit coupling. The free electrons' damping isn't calculated, but taken as 0.1 eV. The transitions between bands are smeared by 0.1 eV, and their lifetimes, which would smooth peaks and dips, are left out.", "A reflectance is a flat surface's at normal incidence, and the colour is that of its mirror reflection in daylight. They and ε are means over polarisations. The film is free-standing and has that mean ε, and the sunlight is AM1.5G. The sphere is far smaller than the wavelength, and a value for a range is a mean over photon energy. The dip is the lowest clear local minimum from 390 to 750 nm, and its place is only rough.", "The lowest plasmon is taken as the first energy at which ε₁ rises through zero with an ε₂ under 2, or under 5 if that zero is sharp. The strongest peak of energy loss can lie far higher. Over 8 eV ε₁ often grazes zero, so the plasmon can be many eV wide, and another zero could have counted. Its energy hasn't been tested against measurement."], "values": {"unscreened_plasma_energy_of_free_electrons_eV": 3.9, "least_unscreened_plasma_energy_over_polarisations_eV": 2.94, "polarisation_of_plasmon_and_onset": "across c", "lowest_plasmon_eV": 19.43, "interband_onset_eV": null, "reflectance_percent": {"450 nm": 59, "550 nm": 68, "633 nm": 61, "650 nm": 59}, "permittivity_at_633_nm": {"ε1": -0.8, "ε2": 26}, "dip_in_reflectance": {"wavelength_nm": 700, "reflectance_percent": 57}, "interband_ε2": {"0.5 eV": 61, "0.75 eV": 49, "1 eV": 35, "1.25 eV": 31, "1.5 eV": 25, "2 eV": 27, "3 eV": 8.8, "5 eV": 4.8}, "plasmonic_quality_−ε1/ε2_at_633_nm": 0.03, "colour_CIELAB": {"L*": 85, "a*": -6, "b*": 6, "C*": 8}, "sunlight_absorbed_by_an_opaque_piece_percent": 38, "daylight_through_a_10_nm_film_percent": 20, "width_of_hyperbolic_range_eV": 0.0, "absorption_of_a_small_sphere_in_water_um2_per_um3": {"400 to 700 nm": 19, "700 to 1350 nm": 4.6}, "mean_interband_ε2_from_800_to_2500_nm": 39}, "structure": {"cell": {"a": 7.107, "c": 4.579}, "sites": [["Hf", "2a", 0, 0, 0], ["Hf", "8h", 0.1955, 0.3958, 0], ["N", "8h", 0.0991, 0.6968, 0]], "relaxed_in": "r²SCAN", "starting_structure": "a calculated one from the Alexandria database"}, "ground_state": {"method": "r²SCAN", "program": "dft", "energy_above_hull_meV_per_atom": 43, "magnetic_order": "none"}, "notes_on_the_results": {"notes": ["The free electrons' plasma energy is 3.90 eV (4.3 across c and 2.9 along c). The plasmon is given for light polarised across c, where the crystal conducts best. That polarisation's ε₁ first rises through zero at 4.03 eV, but with an ε₂ of 5.0 that is too damped to count as a plasmon. The lowest zero that is sharp, or has little loss, is the plasmon at 19.43 eV.", "Up to 8 eV, the mean ε₂ of the transitions between bands has a local peak of 6.9 at 7.4 eV. For light polarised across c, the ε₂ of the transitions between bands is already over 1 at 0.3 eV, the lowest energy that is looked at, so no onset is given. A clear window, in which it stays under 1 just above the plasmon, is looked for only where the plasmon lies under 5 eV.", "At 633 nm, by axis, ε is −8.1 + 26i across c and 14 + 27i along c. Depending on the polarisation, it reflects 64% across c and 54% along c, a contrast of 10 points.", "Between 0.5 and 5 eV, a small sphere of it in water absorbs with its most prominent peak at 3.84 eV, where its cross-section for each volume is 63 μm² per μm³ and ε is −1.1 + 5.3i for the polarisation that absorbs most. The sphere's plasmon needs ε₁ near −3.5 and a small ε₂.", "From 0.50 eV to 2.29 eV, ε₁ is negative for one polarisation and positive for another, and that is the widest of several such stretches. But to count as hyperbolic it has to be larger in size than ε₂ in both, and no such range is 0.05 eV wide. Within that stretch it comes nearest at 1.52 eV, where ε is −11 + 29i across c and 11 + 19i along c."]}, "run_times": {"this_property": ["r²SCAN single point with independent-particle optics (9 atoms, 500 k-points, 62 empty bands): 68 min on 4 vCPUs (AMD EPYC)."]}}